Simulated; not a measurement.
{"formula": "NiPtZn3", "space_group": "C2/c", "property": "electric field gradients and quadrupole couplings", "method": {"name": "r²SCAN", "program": "our DFT code", "known_error": "These runs use's own PAW data, which differ from the ground state's."}, "notes": ["The gradients are for atoms at rest. Vzz is the tensor's principal value of largest size. A coupling is the size of eQVzz/h, for the isotope's tabulated quadrupole moment Q (Stone, IAEA, INDC(NDS)-0833, 2021). A site's number counts its element's sites in the structure's order.", "Spin–orbit coupling is left out, which can move the gradients at and beside Pt. In our tests it moved some heavy elements' by next to nothing, and Bi's in Bi₂Se₃ by over half.", "We haven't compared a gradient at Pt with measurement, so the known error doesn't cover it."], "caution": "Some of these results are doubtful; see the notes after them.", "structure": {"cell": {"a": 4.447, "b": 13.692, "c": 4.453, "beta": 104.46}, "sites": [["Ni", "4e", 0, 0.1468, 0.25], ["Pt", "4e", 0, 0.3502, 0.25], ["Zn", "4e", 0, 0.553, 0.25], ["Zn", "4e", 0, 0.7506, 0.25], ["Zn", "4e", 0, 0.9501, 0.25]], "relaxed_in": "r²SCAN", "starting_structure": "a calculated one from the Alexandria database"}, "values": {"sites": {"Ni": {"Vzz_1e21_V_per_m2": 2.39, "asymmetry": 0.01, "isotope": "61Ni", "quadrupole_coupling_size_MHz": 9.37, "highest_NQR_line_MHz": 4.68}, "Pt": {"Vzz_1e21_V_per_m2": 11.7, "asymmetry": 0.55, "Vzz_axis": "at 48° to its shortest bond (to Zn)"}, "Zn1": {"Vzz_1e21_V_per_m2": 2.18, "asymmetry": 0.11, "isotope": "67Zn", "quadrupole_coupling_size_MHz": 6.42, "highest_NQR_line_MHz": 1.92}, "Zn2": {"Vzz_1e21_V_per_m2": -2.29, "asymmetry": 0.13, "isotope": "67Zn", "quadrupole_coupling_size_MHz": 6.74, "highest_NQR_line_MHz": 2.02}, "Zn3": {"Vzz_1e21_V_per_m2": 2.33, "asymmetry": 0.13, "isotope": "67Zn", "quadrupole_coupling_size_MHz": 6.86, "highest_NQR_line_MHz": 2.05}}}, "ground_state": {"method": "r²SCAN", "program": "our DFT code", "energy_above_hull_meV_per_atom": 34, "magnetic_order": "none"}, "notes_on_the_results": {"notes": ["By Löwdin's projections in our DFT code, Pt's d orbitals hold 9.35 electrons, and dxy + dx²−y² − (dxz + dyz)/2 − dz² is −0.01, with z along the axis of Vzz. These counts move charge from anions to cations, so they compare only between sites with like neighbours, and to about 0.03 electron. A positive imbalance makes Vzz more positive, but uneven p orbitals, which aren't counted, often outweigh it.", "The gradient at Pt is what is left of large parts that cancel.", "The gradient at Ni is less sure than the known error says. In our repeats of gradients over 0.3 × 10²¹ V/m² that passed our other checks, our DFT code's and VASP's sizes differed by over a quarter at 17 of 48 sites of Ni, against 4% of the sites of most other elements.", "At Ni, Zn1, Zn2 and Zn3, a coarser mesh of k-points may change the gradient by up to a quarter, or by 0.04 × 10²¹ V/m² where it is small."]}, "run_times": {"this_property": ["Our DFT code, r²SCAN single point with electric field gradients (10 atoms, 3,240 k-points): 1.7 min on 16 vCPUs (Intel Xeon).", "Our DFT code, r²SCAN single point with electric field gradients on a coarser k-mesh as a check (10 atoms, 1,500 k-points): 1.9 min on 4 vCPUs (Intel Xeon).", "Our DFT code, r²SCAN single point (10 atoms, 756 k-points): 21 s on 16 vCPUs (AMD EPYC).", "Together these used 41 vCPU-minutes."]}}